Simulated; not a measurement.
{"formula": "PbInI3", "space_group": "R-3", "property": "Bader charges", "method": {"name": "r²SCAN+rVV10, with Bader's analysis of the density", "program": "our DFT code", "known_error": "In our tests on over 100 crystals, our DFT code's and VASP's mean charges of an element differed by 0.01 e in the median, and by about 0.3 e at most, in perchlorates, where our DFT code's match a calculation with all the electrons."}, "notes": ["A Bader charge is not an oxidation state: in a salt it's usually smaller, and in an alloy it also counts how the atoms share the space.", "Our own script averages the atoms' charges, and gives any maximum of the density on a bond between two like atoms of a non-metal or metalloid to those atoms.", "The values leave out spin–orbit coupling.", "The remaining notes are on the crystal's structure and ground state.", "Without spin–orbit coupling, the gap in r²SCAN+rVV10 of a compound of Pb, Bi or Po can be far wider than the real one, as it is in PbTe and Bi₂Te₃.", "With spin–orbit coupling a gap in r²SCAN+rVV10 is usually too narrow, so it needn't be nearer the real one than the gap without."], "caution": "The crystal's structure or ground state is in some doubt; see the notes after the results.", "values": {"mean_charges_e": {"Pb": 1.01, "In": 0.66, "I": -0.55}, "mean_basin_volumes_Å3": {"Pb": 27.0, "In": 32.1, "I": 52.7}}, "structure": {"cell": {"a": 8.085, "c": 23.664}, "sites": [["Pb", "6c", 0, 0, 0.1642], ["In", "6c", 0, 0, 0.3453], ["I", "18f", 0.0042, 0.3575, 0.4198]], "relaxed_in": "r²SCAN+rVV10", "starting_structure": "a calculated one, made by putting other elements into a structure from the Materials Project or the Crystallography Open Database and relaxing it with the learned potential PET-OMat"}, "ground_state": {"method": "r²SCAN+rVV10", "program": "our DFT code", "energy_above_hull_meV_per_atom": 55, "magnetic_order": "none"}, "notes_on_the_results": {"notes": ["The basins leave out 3% of the cell, where the density is under 0.001 electrons per bohr³.", "The remaining notes are on the crystal's structure and ground state.", "Another structure of this formula, one built by analogy in space group Cmcm, lies 42 meV per atom below the crystal."]}, "run_times": {"this_property": ["Our DFT code, r²SCAN+rVV10 single point with Bader charges (10 atoms, 98 k-points): 65 s on 4 vCPUs (Intel Xeon)."]}}